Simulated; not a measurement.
{"formula": "MnSi", "space_group": "P2_13", "property": "the band gap in the modified Becke–Johnson potential, a semilocal stand-in for a hybrid", "method": {"name": "the mBJ potential, starting from the crystal as relaxed in r²SCAN", "program": "VASP 6.6.1", "run_in": "mBJ", "in_general": "Tran and Blaha's potential (2009) is made for gaps. It is self-consistent on the ground state's structure and magnetic order, without spin–orbit coupling. In our tests against measured gaps, it erred by 0.2 eV without bias for 29 common s–p semiconductors, where r²SCAN was 0.55 too low. mBJ averaged 0.7 too low for wide-gap insulators, 0.4 for empty d shells and 1.3 for copper(I). Open d shells can be far off. VASP gives the potential and its levels, and our own scripts find the band edges.", "caveats": ["The authors of mBJ fitted its two parameters to the measured band gaps of 23 solids, and this crystal may have been among them."]}, "values": {"band_gap_in_mBJ_in_eV": 0, "excess_of_the_least_direct_gap_over_the_band_gap_in_mBJ_in_eV": null}, "structure": {"cell": {"a": 4.556}, "sites": [["Mn", "4a", 0.1109, 0.1109, 0.1109], ["Si", "4a", 0.4047, 0.4047, 0.4047]], "relaxed_in": "r²SCAN", "starting_structure": "a measured one from the Crystallography Open Database"}, "notes_on_the_results": {"notes": ["Band gap in mBJ, by VASP, on the structure and in the magnetic order that r²SCAN gave: none, so it is a metal. It is a half-metal, with a gap of 0.51 eV in the majority spin. It keeps the ground state's symmetry and order of moments, so a gapped state with the orbitals or the charges ordered otherwise would be missed.", "The potential's strength c, which follows from the cell's mean of |∇ρ|/ρ, is 1.08. Becke and Johnson's own potential has c = 1.", "Band gap in r²SCAN itself, by our DFT code in the ground state: none, so it is a metal.", "Moments within atomic spheres in mBJ: Mn 1.05 μB (r²SCAN has 2.19)."]}, "run_times": {"this_calculation": ["VASP, mBJ ground state and band-edge search, including its r²SCAN start (8 atoms, 250 k-points, spin-polarised): 6.7 min on 16 vCPUs (AMD EPYC)."]}}